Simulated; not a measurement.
{"film": "amorphous InGaZnO₄ of low density (5.24 g/cm³)", "defect": "a doubly ionised oxygen vacancy", "series": "Oxygen vacancies in whole cells of amorphous In–Ga–Zn oxides, from film to film", "method": "Plane-wave PAW DFT in our DFT code, at the one k-point (¼, ¼, ¼) and at the film's own fixed lattice. r²SCAN found the structures, with the middle of a smooth cutoff at 330 eV in the searches and then at 540 eV. HSE06, DD-PBE0 and HISS are single points at those structures, at 510 eV. DD-PBE0 has 1/ε∞ = 0.307 of exact exchange, by the film's calculated ε∞, and HISS is a double range-separated hybrid. An even number of electrons was relaxed without spin, and then tested for a lower magnetic state in r²SCAN, but not in the hybrids. \"HSE06, relaxed\" has each structure converged again in HSE06. The search alone was at the k-point (½, ½, ½). A site is named by the metals about its O in the perfect film. A vacancy's site is the O's place that is left over when all O are matched to those by the least movement. The vacancy was relaxed at every O, and again with each near O halfway into it. Further starts came from a learned potential, which relaxed nine hard shakes at every O, and annealed the 16 lowest sites for 16 ps at up to 900 K. The neutral vacancy was relaxed at every O and about the lowest ionised forms, with metals drawn together, but had no anneal of its own, which may raise the level. A neutral form counts only if it keeps its electrons, though one that gives them to the conduction band may lie lower. A minimum or a hop wasn't kept if its atoms that move over 0.5 Å (16 or more, for a neutral form) form a chain across the cell, and so join their own images. A glass can relax for good when it's disturbed. So at low or limiting minima the defect was undone and the film relaxed, and any gain of over 0.05 eV was added back there, and at each minimum that is nearer to that film than to the first. That test can miss a gain, so a low site may still owe some of its depth to one. It can also find a gain that a form hadn't taken, which puts that form too high. A vacancy's O was put back in its own place and in other holes, 24 of them for the lowest sites. A minimum's chain across the cell was counted from the first film. But once the search had ended, up to two refused minima of charge +2 were tested further, if they lay over 0.05 eV under the lowest and had no chain as counted from a film that had relaxed for good. Each was kept if it stayed that low after more tests for a gain, and also after allowing for its change against plain vacancies in a cell four times as large. A gain that those tests found was also added back at any kept minimum that is nearer to its film than to every earlier one. The table's energies are r²SCAN single points at 540 eV on the search's structures. An O's lowest minimum may also be one that the search for hops came upon, and the low sites were searched hardest. The cell's lowest were relaxed again at 540 eV. A linear fit of ours, of the hybrids' energies to interatomic distances, then picked any further minima of charge +2 that a hybrid might put under the lowest, and up to three of those were converged too. One was passed over if it lay in another relaxed film, or if its own or a neighbour's undoing showed a gain in r²SCAN, or by that fit one of over half its depth in a hybrid. No value is the fit's. A formation energy has the Fermi level at the same method's conduction edge, with the atoms at rest, counts O from ½O₂ and H from ½H₂, and has Kumagai and Oba's correction for a charge's images, as the mean over the cell's converged structures at that charge. The level is the Fermi level at which the lowest forms that were found at the two charges tie, wherever they lie in the cell. It's counted from that edge, so one in the gap is negative. Lengths, charges and harmonic wavenumbers are r²SCAN's. In, Ga and Zn count as bonded to O within 2.65, 2.35 and 2.5 Å, and to H within 2.45, 2.2 and 2.25. A bond to O is broken or made if it passes that by 0.15 Å on both sides.", "film's_making": "The film is modelled by 8 cubic, periodic and stoichiometric cells of 168 atoms, with no surface and no hydrogen of their own. A learned potential cooled each from a melt, at 10 K/ps from 1,900 to 700 K, in a swollen box that it then released, which left it less dense, with wider voids. r²SCAN relaxed the cells to zero pressure, though a cube keeps a shear stress of about 1 GPa, and aged them: it put a vacancy (neutral, and +2) or a proton at each O, or a hydride beside each metal atom, relaxed, undid that and relaxed again, and kept any form that was over 0.04 eV lower with no O–O or metal–metal bond. A wider search can still find lower ones. A sputtered or ALD film isn't made so, and its structure may differ.", "known_errors": "In six cells of different compositions, r²SCAN's search for the ionised vacancy went on with more starts at every O, about 65% more hops and a longer anneal at 1,000 K, which lowered the lowest site in two, by 0.05 and 0.15 eV (2 and 10% of the long-range barrier). None of those cells was of lowered density. A minimum that is nearer to several relaxed films than to the first takes the greatest of their gains, which may be too much. At the search's own sites every method takes r²SCAN's gain, which the lowest has in about a third of the cells. Some of a site's depth in a hybrid may be a gain of the film's that r²SCAN lacks. The remaining tests were of defects at single sites in such films. Forms in five compositions were relaxed again in cells eight times as large, in r²SCAN at the lower cutoff and with no new search. Some bare vacancies then gave their electrons to the band, and fell by 0.4 to 1.5 eV (30% of r²SCAN's gap or more), so the small cell can hold forms that a film wouldn't. They were all three neutral ones whose filled level lay within 0.3 eV of the conduction edge, three of 13 from there to 0.7, and seven of nine at +1 within 0.6, but none of 13 deeper forms. With electrons kept at the defect, 39 levels moved by 0.05 eV (root mean square; 4% of that gap), and 81 formation energies by 0.06, but 20 others, in which more than five atoms move over 0.5 Å, by 0.18 (15%). At the same structures, 16 r²SCAN levels differed in VASP by 0.04 eV, and 40 formation energies by 0.07 (root mean squares; 3 and 5% of the gap). From each method's conduction edge, 29 levels lay on average 0.57 eV higher in r²SCAN than in the RPA with G₀W₀'s edge, and 0.40 higher in HSE06 (19 and 14% of G₀W₀'s gap). DD-PBE0's and HISS's differed from the RPA's by 2 and 5% of it (root mean squares), though their gaps are 17% wider.", "lab_check": "We found no measured thermodynamic level or formation energy of this defect in an amorphous film, so those and their trends with composition are unchecked. In crystalline ZnO, each method makes the vacancy deep, with no stable +1 charge, as is observed. Its filled level's depth there was 32% (1.0 eV) less than its absorption peak's energy in HSE06, which misses our bar of 0.8 eV, and 9 to 11% less in DD-PBE0 and HISS. With no bar set, 53 neutral vacancies' filled levels in amorphous InGaZnO₄ were compared with the mean optical depths of states in two sorts of transistor, which were put down to vacancies only by comparison with DFT. On average HSE06's were 17 and 31% too shallow, DD-PBE0's 36 and 13% too deep, and HISS's within 15%. HSE06's gap of amorphous InGaZnO₄ is 21% under measured ones, and DD-PBE0's and HISS's are 8 to 9% over.", "cell": {"name": "cell 6", "atoms": "In24 Ga24 Zn24 O96", "side_Å": 13.49, "film's_density_g/cm³": 5.24, "defects_per_cm³": "4e+20"}, "table_in_r²SCAN": {"columns": "the O that was taken out and its metals; after a plain relaxation, the O whose place is vacant, the furthest move of an atom in Å and the energy; and the energy of the lowest minimum that was found with the first O's place vacant. Energies are in eV, over the table's lowest.", "rows": ["72 In2Ga 72 0.6 2.04 1.99", "73 InGaZn 73 0.8 2.52 2.52", "74 Ga2Zn 74 0.8 1.61 1.09", "75 In4 75 0.7 2.35 1.81", "76 InGa2 76 0.6 3.62 3.62", "77 InGaZn 77 1.2 1.47 1.39", "78 In3Ga 78 1.4 1.51 1.51", "79 In2Ga 79 1.3 1.73 1.73", "80 In3Zn 111 1.6 0.83 1.07", "81 In3Zn 81 1.1 1.70 1.22", "82 In2Zn2 82 1.6 1.48 1.21", "83 In3Ga 83 0.8 2.05 1.92", "84 In2Zn 84 0.6 2.03 1.76", "85 In2Ga 85 0.6 2.50 1.59", "86 Ga2Zn 86 1.5 2.20 2.20", "87 InGaZn2 87 1.3 0.76 0.69", "88 InGa2Zn 158 2.7 0.33 2.47", "89 GaZn2 89 1.4 1.48 1.48", "90 InGaZn 90 0.8 2.22 1.79", "91 Ga2Zn2 91 1.3 1.67 1.45", "92 In3Zn 92 0.7 1.87 1.86", "93 GaZn2 93 0.9 1.54 1.11", "94 In2Ga 164 2.4 0.46 1.23", "95 In3Ga 95 1.2 1.26 1.05", "96 InGa2 96 1.0 1.96 0.66", "97 GaZn2 97 1.1 1.98 1.57", "98 InGaZn 98 1.0 0.76 0.34", "99 In2Ga 99 0.5 2.19 1.98", "100 InGaZn 100 1.1 2.13 2.13", "101 Ga2Zn 101 1.1 2.29 2.28", "102 In2Ga 102 1.4 2.08 2.08", "103 Ga3Zn 103 0.9 3.51 3.36", "104 InGaZn2 104 0.8 1.28 1.22", "105 InZn2 105 1.3 1.14 0.93", "106 InZn2 106 1.2 1.21 1.21", "107 InGaZn2 107 0.8 2.06 1.22", "108 Ga2Zn 108 0.9 1.39 1.32", "109 InGaZn 109 0.8 2.30 1.61", "110 InGaZn 110 0.8 1.64 0.55", "111 InGaZn2 111 0.9 0.97 0.64", "112 InGa2 112 1.1 2.14 1.94", "113 Ga2Zn 113 1.5 2.86 2.86", "114 GaZn2 114 1.0 1.36 0.78", "115 In3Ga 115 0.9 1.24 1.24", "116 InGaZn2 116 0.7 1.48 1.19", "117 InGa2Zn 117 1.3 1.93 1.93", "118 In2Zn 118 1.0 0.89 0.24", "119 In2Ga 119 0.6 1.13 0.83", "120 InZn2 120 0.9 1.27 1.27", "121 GaZn2 158 1.5 1.32 1.45", "122 InGaZn 122 1.4 1.35 1.14", "123 In2Zn2 125 3.0 0.51 0.80", "124 InGaZn 124 0.9 2.62 2.62", "125 GaZn2 125 0.6 0.51 0.15", "126 InZn2 126 0.9 1.36 1.36", "127 InGaZn 127 0.8 1.06 1.02", "128 InGa2 128 1.9 1.68 1.68", "129 InGa2 129 1.1 2.03 2.03", "130 In2GaZn 130 1.4 1.33 1.33", "131 InGa2 131 0.9 2.16 1.76", "132 In2GaZn 132 0.8 0.88 0.87", "133 GaZn2 133 1.2 1.46 1.46", "134 Ga2Zn 134 1.7 2.31 2.31", "135 In2GaZn 135 0.9 1.23 0.94", "136 Ga3 136 1.2 3.24 3.24", "137 InGaZn 137 1.2 1.18 0.11", "138 In3 138 1.1 0.79 0.37", "139 In2Zn2 125 1.7 1.12 1.18", "140 In2Zn2 140 1.2 2.06 2.06", "141 InGa2 141 0.7 3.24 2.20", "142 InGaZn 142 0.9 2.30 2.30", "143 InZn3 143 1.3 1.41 0.77", "144 Ga2Zn 144 1.3 2.50 2.48", "145 In2Zn2 145 1.4 1.15 1.15", "146 In3 138 2.8 0.79 none", "147 InGaZn 147 1.0 0.57 0.53", "148 In2Ga 148 0.9 1.63 1.03", "149 In3Zn 149 1.2 2.52 2.52", "150 In2Ga 150 0.8 1.99 1.23", "151 Ga2Zn2 151 2.1 2.20 1.41", "152 In4 152 1.2 1.84 1.84", "153 In2GaZn 153 0.9 1.76 1.56", "154 Ga2Zn 154 1.3 2.24 1.45", "155 InGa2 155 1.5 2.20 2.20", "156 InGa2 131 1.7 2.58 3.90", "157 InGaZn 157 0.7 2.36 2.36", "158 InGaZn2 158 0.9 0.60 0.33", "159 In2Ga 159 0.7 1.81 1.81", "160 In2GaZn 160 2.2 1.47 1.47", "161 In2GaZn 161 1.0 1.47 1.41", "162 InZn2 162 1.1 0.79 0.62", "163 InGaZn2 163 1.1 1.03 0.75", "164 In2Zn2 164 0.7 0.46 0.00", "165 InGaZn 165 1.5 2.27 1.45", "166 In3 166 0.8 1.32 0.31", "167 Ga2Zn 167 1.1 1.80 1.60"], "after_a_plain_relaxation": {"mean_eV": 1.68, "standard_deviation_eV": 0.69, "mean_by_metals_eV": {"In3": "0.97 at 3 sites", "In2Zn2": "1.13 at 6 sites", "InZn2": "1.15 at 5 sites", "InGaZn2": "1.17 at 7 sites", "In2GaZn": "1.36 at 6 sites", "GaZn2": "1.38 at 7 sites", "In3Ga": "1.52 at 4 sites", "In3Zn": "1.73 at 4 sites", "In2Ga": "1.76 at 10 sites", "InGaZn": "1.78 at 15 sites", "Ga2Zn": "2.13 at 9 sites", "InGa2": "2.40 at 9 sites"}}}, "cell's_gap_eV": {"r²SCAN": 1.4, "HSE06": 2.55, "DD-PBE0": 3.81, "HISS": 3.44, "HSE06, relaxed": 2.63}, "lowest_at_charge_+2": [{"site": "O 164 (In2Zn2)", "its_metals_in_the_perfect_film_(and_how_many_O_each_has)": "Zn at 2.01 Å (5 O), Zn at 2.10 Å (4 O), In at 2.11 Å (5 O), In at 2.19 Å (6 O)", "film's_change": {"furthest_move": "Zn by 2.19 Å", "move_over_0.5_Å": "5 Zn, 16 O, 4 Ga and 3 In", "bonds_broken": "4 In–O, 3 Ga–O and 8 Zn–O", "bonds_made": "6 In–O, 2 Ga–O and 6 Zn–O"}, "atoms_within_3.5_Å_xyz": "O -1.56 0.65 -0.91; O -0.63 -1.20 1.40; Zn 1.24 -1.33 0.77; O 1.22 -1.37 -1.11; In -0.36 -0.62 -2.09; In -1.76 0.54 1.45; O 0.14 1.59 2.23; Zn 1.94 1.64 1.46; O 2.68 -0.25 1.58; Ga -1.68 2.61 -1.09; O -1.84 2.70 0.80; O 2.93 1.73 -0.27", "formation_energy_eV": {"r²SCAN": 2.5}, "notes": ["The site and the change that are given are counted from the first film, by which this form spans the cell. It lies nearer to a film that has itself relaxed, in which it's the vacancy of an O on Ga2Zn, 4.6 Å from that site, and moves 2 atoms by over 0.5 Å. It was kept after the search had ended, so no hop from it or neutral form about it was tried, and the barrier and D take the search's way across, which wasn't sought in its own film.", "In r²SCAN at the search's settings it lies 0.11 eV (6% of the long-range barrier) under the lowest site that the search kept. Relaxed again in a cell four times as large, where its form may change, it falls by 0.08 eV (5%) against plain vacancies, which isn't included.", "Its own film has gained 0.15 eV in the search's r²SCAN, and at the higher cutoffs 0.13 eV in r²SCAN, 0.02 eV in HSE06, 0.00 eV in DD-PBE0 and 0.04 eV in HISS. Each method had its own gain added back, with HSE06's for relaxed HSE06. A further 0.24 eV was added in every method, for a lower film that its own or another minimum's test found. For D that gain is a free energy, with both films' vibrations, and is never under zero. The search's own sites lack those corrections, so their shares of the time don't quite compare, and for D at the edge the neutral form has the vibrations of the lowest of them."]}, {"site": "O 137 (InGaZn)", "its_metals_in_the_perfect_film_(and_how_many_O_each_has)": "Ga at 1.80 Å (4 O), Zn at 1.93 Å (4 O), In at 2.17 Å (6 O)", "film's_change": {"furthest_move": "Ga by 1.93 Å", "move_over_0.5_Å": "5 Ga, 5 Zn, 2 In and 12 O", "bonds_broken": "3 In–O, 3 Ga–O and 7 Zn–O", "bonds_made": "3 In–O, 4 Ga–O and 4 Zn–O"}, "atoms_within_3.5_Å_xyz": "Zn 1.11 1.67 0.12; O 1.38 0.45 1.64; O 0.28 1.92 -1.56; O -2.06 0.21 -1.69; Ga 0.48 -0.74 2.62; O -1.37 -0.63 2.59; O 0.27 -2.45 1.85; Ga 0.61 -3.06 0.16; O 3.01 0.70 -0.47; In -1.75 -1.75 -2.19; O -0.98 -3.06 -0.83; O 1.83 -2.57 -1.10; In -1.75 2.28 -1.78; O 1.68 -0.35 -3.03", "formation_energy_eV": {"r²SCAN": 2.63}, "notes": ["Here or in a minimum beside it the film itself has relaxed for good, for which 0.12 eV, from the search, was added to every method's energy."]}, {"site": "O 125 (GaZn2)", "its_metals_in_the_perfect_film_(and_how_many_O_each_has)": "Zn at 1.90 Å (4 O), Ga at 1.91 Å (5 O), Zn at 1.96 Å (4 O)", "film's_change": {"furthest_move": "Zn by 2.07 Å", "move_over_0.5_Å": "3 Zn, 1 O and 1 In", "bonds_broken": "1 In–O and 4 Zn–O", "bonds_made": "1 In–O and 4 Zn–O"}, "atoms_within_3.5_Å_xyz": "Ga -1.27 -1.53 -0.79; O -0.87 -0.42 -2.19; Zn -0.32 2.43 0.32; O 0.15 -2.47 -0.14; O 2.15 0.10 1.48; Zn 1.72 -1.83 0.70; O 0.18 2.22 -1.52; Zn 2.72 1.16 -0.10; In 0.92 0.53 -2.76; O -2.86 -1.14 0.02; O -2.07 2.08 1.05; O 2.68 0.33 -1.82; O -0.27 0.38 3.25", "formation_energy_eV": {"r²SCAN": 2.75, "HSE06": 3.03, "DD-PBE0": 4.19, "HISS": 4.14, "HSE06, relaxed": 3.1}, "notes": ["Here or in a minimum beside it the film itself has relaxed for good, for which 0.09 eV, from the search, was added to every method's energy."]}], "lowest_at_charge_0,_from_216_starts": [{"site": "O 148 (In2Ga)", "trapped_electrons": {"of_the_highest_filled_level": "In with 4 O has 20% (and gains 0.58 e), In with 4 O has 19% (and gains 0.53 e)", "closest_of_those_metals": "In–In at 2.89 Å, against 3.62 in the perfect film"}, "film's_change": {"furthest_move": "O by 0.56 Å", "move_over_0.5_Å": "1 O", "bonds_broken": "2 Zn–O", "bonds_made": "1 Zn–O"}, "formation_energy_eV": {"r²SCAN": 2.77, "HSE06": 2.45, "DD-PBE0": 2.49, "HISS": 2.64, "HSE06, relaxed": 2.45}}, {"site": "O 106 (InZn2)", "trapped_electrons": {"of_the_highest_filled_level": "In with 3 O has 26% (and gains 0.85 e), Zn with 3 O has 14% (and gains 0.29 e)", "closest_of_those_metals": "In–Zn at 2.62 Å, against 3.12 in the perfect film"}, "film's_change": {"furthest_move": "In by 0.57 Å", "move_over_0.5_Å": "1 In", "bonds_broken": "1 In–O", "bonds_made": "1 Zn–O"}, "atoms_within_3.5_Å_xyz": "In -1.57 -0.11 -0.34; Zn -0.11 0.55 1.73; Zn 2.49 -0.08 -0.03; O 1.98 0.01 1.92; O 0.11 2.46 1.85; O 2.47 1.88 -0.16; O -1.55 -1.26 -2.41; O 2.48 -2.05 -0.14; O -2.84 1.81 0.12", "formation_energy_eV": {"r²SCAN": 2.79, "HSE06": 2.57, "DD-PBE0": 2.62, "HISS": 2.85, "HSE06, relaxed": 2.57}}], "level_(+2/0)_from_the_conduction_edge_eV": {"r²SCAN": 0.14, "HSE06": -0.1, "DD-PBE0": -0.61, "HISS": -0.39, "HSE06, relaxed": -0.14}, "methods_agree_on_its_sign": false, "notes": ["The defect was undone at 94 minima of charge +2, and gains of up to 0.39 eV were added back at 67 of all 584.", "After those tests another refused minimum of that sort lay 0.10 eV (6% of the long-range barrier) under the lowest that is kept, in the search's r²SCAN. It didn't have the full tests, which most such minima fail."], "run_times": ["rough r²SCAN relaxations of a search, in our DFT code, 116 runs (167 atoms): 182 to 3,709 s each on 4 vCPUs (AMD EPYC, Intel Xeon).", "relaxations with a learned potential, and not DFT, 2 runs (167 atoms): 72 s each on one shared H100.", "anneals by molecular dynamics, and relaxations with a learned potential, and not DFT, 2 runs (167 atoms): 124 to 166 s each on one shared H100.", "r²SCAN single points at the search's sites, with the search for lower states, in our DFT code, 7 runs (167 atoms): 2,056 to 13,177 s each on 8 vCPUs (AMD EPYC, Intel Xeon).", "r²SCAN single points at the search's sites, with the search for lower states, in our DFT code (167 atoms): 11 s on one H100.", "r²SCAN relaxation and single point, in our DFT code, 14 runs (167 to 168 atoms): 198 to 1,057 s each on 8 vCPUs (AMD EPYC, Intel Xeon).", "single points in HSE06, DD-PBE0, HISS, with the search for lower states, in our DFT code, 23 runs (167 to 168 atoms): 40 to 70 s each on one H100.", "HSE06 relaxation and single point, in our DFT code, 12 runs (167 atoms): 22 to 39 s each on one H100.", "single points in HSE06, DD-PBE0, HISS, with the search for lower states, in our DFT code (168 atoms): 39 s on one H200.", "HSE06 relaxation and single point, in our DFT code (168 atoms): 30 s on one H200.", "rough r²SCAN relaxations of a search, in our DFT code (168 atoms): 49 s on 8 vCPUs (AMD EPYC).", "single points in r²SCAN, HSE06, DD-PBE0, HISS, with the search for lower states, in our DFT code (168 atoms): 127 s on one H200.", "single points in HSE06, with the search for lower states, in our DFT code (168 atoms): 37 s on one H200.", "the whole cell's rough r²SCAN force constants, by finite differences, in our DFT code, 22 runs (167 to 168 atoms): 136 to 208 s each on one H100.", "r²SCAN saddle search and single point, in our DFT code, 10 runs (167 atoms): 222 to 555 s each on 8 vCPUs (AMD EPYC, Intel Xeon).", "HSE06 saddle search and single point, in our DFT code, 10 runs (167 atoms): 33 to 50 s each on one H100.", "the molecule O₂ in each method, in our DFT code (2 atoms): 46 s on one H200."]}